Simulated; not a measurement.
{"formula": "AgF", "space_group": "Fm-3m", "property": "relaxed structure and ground state", "method": {"name": "B3LYP", "program": "dft", "in_general": "The crystal is relaxed with density functional theory in a plane-wave PAW code, using B3LYP, a hybrid functional that was fitted to molecules, with a fifth of exact exchange, with spin. DFT starts from a learned potential's guess (PET-MAD or PET-OMat) where that lies near the starting structure, and from the starting structure too where the guess goes far. A few collinear magnetic orders are tried wherever a moment survives, and the relaxation keeps the starting symmetry unless such an order lowers it. All this is at 0 K, for perfectly ordered crystals, without zero-point energy, spin–orbit coupling, a Hubbard U or long-range dispersion forces. Here r²SCAN relaxes each crystal first and searches its magnetic orders. B3LYP then relaxes it again on a coarser k-mesh, and its energy is corrected to the usual mesh by the change that r²SCAN shows between the two. In HSE06, where we tested it, that leaves an error of about 2 meV per atom in an insulator, and up to 20 in a metal. Where both functionals give a crystal no moments and a gap of over 0.15 eV, and r²SCAN shows that the coarser mesh displaces its structure, that is corrected in the same way."}, "values": {"volume_Å3_per_atom": 16.14, "density_g_per_cm3": 6.52, "formation_energy_eV_per_atom": -1.201, "band_gap_eV": 1.85, "least_direct_gap_eV": 3.33, "magnetic_order": "none"}, "structure": {"cell": {"a": 5.055}, "sites": [["Ag", "4a", 0, 0, 0], ["F", "4b", 0.5, 0.5, 0.5]], "relaxed_in": "B3LYP", "starting_structure": "a measured one from the Crystallography Open Database", "before_relaxation": {"space_group": "Fm-3m", "cell": {"a": 4.92}, "sites": [["Ag", "4a", 0, 0, 0], ["F", "4b", 0.5, 0.5, 0.5]]}}, "measured": ["Measured at an unlisted temperature: a = 4.920 Å (Wyckoff, Crystal Structures, volume 1, 1963; COD 9008598). The relaxed volume is 8.5% larger."], "notes_on_the_results": {"notes": ["Relaxed AgF: space group Fm-3m, 2 atoms in the primitive cell, 16.14 Å³ per atom, 6.52 g/cm³", "Neighbours: Ag has 6 F at 2.53 Å [AgF₆ octahedron]. F has 6 Ag at 2.53 Å. The shortest Ag–Ag distance is 3.57 Å.", "Formation energy: −1.201 eV per atom, from fcc Ag (space group Fm-3m) and F₂ molecules.", "Magnetism: no moments. No lower state with moments came from a search in r²SCAN, or from a start with high spins in B3LYP.", "r²SCAN had relaxed the crystal to 14.90 Å³ per atom.", "Band gap (B3LYP): 1.85 eV, indirect, from L to Γ. The least direct gap is 3.33 eV, at Γ. On this structure r²SCAN's gap is 0.17 eV, and its least direct gap is 1.49 eV."]}, "run_times": {"this_calculation": ["r²SCAN single point, 9 runs: from 1 s (2 atoms, 9×9×9 k-mesh, light settings) to 12 s (4 atoms, 432 k-points, spin-polarised, light settings) on 4 vCPUs (Intel Xeon), summing to 37 s.", "r²SCAN relaxation, 2 runs (2 atoms): 5 s (14×14×14 k-mesh, 3 steps) and 6 s (19×19×19 k-mesh, 2 steps) on 4 vCPUs (Intel Xeon).", "B3LYP single point, 5 runs (2 atoms): from 3 s (432 k-points) to 28 s (11×11×11 k-mesh, spin-polarised) on 16 vCPUs (Intel Xeon), summing to 84 s.", "PBEsol+U single point (2 atoms, 5×5×5 k-mesh, spin-polarised): 1 s on 4 vCPUs (Intel Xeon).", "B3LYP relaxation (2 atoms, 11×11×11 k-mesh, 4 steps): 2.6 min on 16 vCPUs (Intel Xeon).", "r²SCAN single point with band energies, 3 runs (2 atoms, 9×9×9 k-mesh): from 1 s (bands at 16 k-points) to 2 s (bands at 133 k-points) on 4 vCPUs (Intel Xeon), summing to 4 s.", "B3LYP single point with band energies (2 atoms, 432 k-points, bands at 2 k-points): 7 s on 16 vCPUs (Intel Xeon).", "Together these used 70 vCPU-minutes."]}}